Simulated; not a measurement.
{"formula": "CrCo5Ir6", "space_group": "Immm", "property": "relaxed structure and formation energy", "method": {"name": "r²SCAN", "program": "dft", "known_error": "On magnetic metals in our tests, it missed measured formation enthalpies by 0.08 eV per atom and volumes by 2% on average. Its competing phases and elements may have used any of our builds. Put on one zero, their energies agreed within 0.13 meV per atom in nine of ten, but about one magnetic run in fifty ended in another state."}, "notes": ["A learned potential took the relaxation's first steps, and DFT finished it. No distortion of lower symmetry was looked for, except any that an order of spins or orbitals brings, so the crystal may be unstable against one.", "The values with spin–orbit coupling rest on a further run, with no atom moved and the spins started along c. All the others leave it out.", "The hull is built from a list of measured and predicted phases of these elements, in the same method. Most of those were relaxed by a learned potential and then loosely by DFT, which in a few left the potential's cell as it was.", "In our tests the cohesive energies of 22 transition metals missed by 0.4 eV per atom on average, and a compound carries its elements' errors in proportion.", "The states at the Fermi level are averaged over about 0.1 eV.", "A label such as Co1 counts that element's sites, in the structure's order.", "The formation energy is relative to antiferromagnetic bcc Cr, ferromagnetic fcc Co (lower in r²SCAN than its usual form) and fcc Ir.", "Our list of phases has no other structure of this formula, so none was compared.", "r²SCAN puts the magnetic metals Cr, Fe and Co too low in energy beside many of their compounds, so one that has been made can seem unstable, most of all where that element is among its competing phases. In our tests, the formation energies of CoSb, Co₂P, Zr₂Co, HfCo₂, FeGe, FeSi and Cr₃Si lay about 0.1 to 0.2 eV per atom above measured ones, but those of Pt's alloys with Cr or Fe (CrPt₃, FePt, FePt₃ and Fe₃Pt) lay about as far below.", "r²SCAN can give a metal moments that are too large, or that the real one lacks, and can choose the wrong order."], "structure": {"cell": {"a": 3.8, "b": 7.192, "c": 11.326}, "sites": [["Cr", "2a", 0, 0, 0], ["Co", "2d", 0.5, 0, 0.5], ["Co", "4i", 0, 0, 0.3327], ["Co", "4j", 0.5, 0, 0.1679], ["Ir", "4h", 0, 0.2483, 0.5], ["Ir", "8l", 0, 0.2499, 0.1671]], "relaxed_in": "r²SCAN", "before_relaxation": {"source": "a calculated one from the Alexandria database", "space_group": "Immm", "cell": {"a": 3.771, "b": 7.208, "c": 11.273}, "sites": [["Cr", "2a", 0, 0, 0], ["Co", "2d", 0.5, 0, 0.5], ["Co", "4i", 0, 0, 0.3344], ["Co", "4j", 0.5, 0, 0.1632], ["Ir", "4h", 0, 0.2513, 0.5], ["Ir", "8l", 0, 0.2489, 0.167]]}}, "values": {"formation_energy_eV_per_atom": 0.012, "energy_above_hull_meV_per_atom": 103, "cohesive_energy_eV_per_atom": 5.81, "band_gap_eV": 0.0, "states_at_fermi_level_per_eV_per_atom": 1.04, "unenhanced_sommerfeld_coefficient_mJ_per_K2_per_mol_of_atoms": 2.46, "density_g_per_cm3": 16.09, "volume_Å3_per_atom": 12.9, "magnetic_order": "ferrimagnetic", "kind_of_order_is_decided_in_this_method": true, "net_moment_μB_per_formula_unit": 10.7, "formation_energy_with_spin_orbit_eV_per_atom": 0.006, "band_gap_with_spin_orbit_eV": 0.0, "states_at_fermi_level_with_spin_orbit_per_eV_per_atom": 1.1, "dimensions_of_bonding": 3, "is_polar": false, "nearest_neighbours_Å": {"Co–Ir": 2.59, "Cr–Ir": 2.61}, "neighbours": {"Cr": "8 Ir (4 at 2.61 and 4 at 2.62 Å) and 4 Co at 2.69 Å [cuboctahedron]", "Co1": "8 Ir at 2.61 Å and 4 Co at 2.68 Å [cuboctahedron]", "Co2": "8 Ir (4 at 2.60 and 4 at 2.62 Å) and 4 Co (2 at 2.66 and 2 at 2.68 Å) [cuboctahedron]", "Co3": "8 Ir (2 at 2.59, 4 at 2.62 and 2 at 2.63 Å), 2 Co at 2.66 Å and 2 Cr at 2.69 Å [cuboctahedron]", "Ir1": "6 Co (2 at 2.60, 2 at 2.61 and 2 at 2.63 Å), 2 Cr at 2.62 Å and 4 Ir at 2.68 Å [cuboctahedron]", "Ir2": "7 Co at 2.59 to 2.62 Å, 1 Cr at 2.61 Å and 4 Ir (2 at 2.67 and 2 at 2.68 Å) [cuboctahedron]"}, "shortest_distances_of_other_pairs_Å": {"Cr–Cr": 3.8}, "lowest_mixture_of_other_formulas": [{"formula": "CrIr7", "space_group": "Fm-3m", "share_of_atoms": 0.5, "formation_energy_eV_per_atom": -0.14, "structure_is_from": "Alexandria"}, {"formula": "Co", "share_of_atoms": 0.417}, {"formula": "CrIr3", "space_group": "Pm-3m", "share_of_atoms": 0.083, "formation_energy_eV_per_atom": -0.249, "structure_is_from": "the Materials Project"}], "energy_above_that_mixture_meV_per_atom": 103}, "run_times": {"relaxation_and_ground_state": ["The learned potential PET-OMat, first guess at the structure, which DFT may not use (12 atoms): 9 s on 4 vCPUs (AMD EPYC).", "r²SCAN single point (12 atoms, 72 k-points, spin-polarised): 5.2 min on 4 vCPUs (Intel Xeon).", "r²SCAN relaxation, 7 runs (spin-polarised): from 36 s (12 atoms, 288 k-points, 6 steps) to 2.1 min (24 atoms, 270 k-points, 4 steps) on 16 vCPUs (Intel Xeon), summing to 7.3 min.", "r²SCAN single point (12 atoms, 288 k-points, light settings): 16 s on 4 vCPUs (Intel Xeon).", "r²SCAN single point, 59 runs (spin-polarised): from 8 s (12 atoms, 288 k-points, light settings) to 7.1 min (24 atoms, 144 k-points, light settings) on 16 vCPUs, summing to 49 min.", "r²SCAN single point with band energies (12 atoms, 540 k-points, bands at 233 k-points, spin-polarised): 47 s on 16 vCPUs (Intel Xeon).", "r²SCAN single point with density of states (12 atoms, 135 k-points, 1,080-point k-mesh for the density of states, spin-polarised): 34 s on 16 vCPUs (AMD EPYC).", "r²SCAN+SOC single point with density of states (12 atoms, 135 k-points, 1,080-point k-mesh for the density of states): 97 s on 16 vCPUs (Intel Xeon).", "Together these used 16 vCPU-hours."]}}